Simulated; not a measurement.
{"formula": "La3Ir4Ge4", "space_group": "Immm", "property": "orbital make-up of the electronic states", "method": {"name": "r²SCAN, with Löwdin's projections of the states", "program": "our DFT code", "known_error": "In our tests on 61 crystals, our DFT code and VASP agreed within 0.05 eV on a centre and 1 point on a share nine times in ten, but another choice of orbitals often changes a share by 10 to 60% of itself, and typically moves a centre by 0.1 eV, or by 0.3 for an early metal's d and 0.7 for a metal's p."}, "notes": ["Our DFT code projects the states on free atoms' orbitals, made orthogonal by Löwdin's method, and our own script averages over energy, so counts and shares are approximate.", "A shell's centre is the mean energy of the middle 80% of its filled states, over all its element's atoms, and its marks are the means around their 10% and 90% points. Its count includes its share of the bonds, so a formally empty shell has one too.", "Energies are from the Fermi level, and states are counted down to −12 eV, or −17 for La 5d, Ge 4s and Ge 4p. A shell may have gaps between its marks, so its centre is a mean and needn't be a level. Weight in a distant band can pull a mark far out, and the centre too.", "Densities of states are of both spins, and are converged to about 5%, except beside narrow peaks and in dips. Those at the Fermi level are averaged over about 0.1 eV, so beside a steep edge they take in its tail.", "The rest of the states lies in shells that aren't named, such as most elements' outer s, or in no orbital, as between the atoms. Most metals' empty p shells aren't projected on, so their neighbours' counts and shares take in part of that weight.", "The d shell of La is wide enough to take in part of the neighbours' states, so its weight in the filled states and at the Fermi level can be too high.", "The f shell of La is empty in the free atom, so its count is mixed in from other states, and its weight in the filled states and at the Fermi level depends much on the projection.", "These states are calculated without spin–orbit coupling, which would split Ir 5d."], "structure": {"cell": {"a": 4.202, "b": 4.241, "c": 25.372}, "sites": [["La", "2a", 0, 0, 0], ["La", "4j", 0.5, 0, 0.3554], ["Ir", "4i", 0, 0, 0.2496], ["Ir", "4j", 0.5, 0, 0.1001], ["Ge", "4i", 0, 0, 0.4505], ["Ge", "4j", 0.5, 0, 0.1979]], "relaxed_in": "r²SCAN", "starting_structure": "a calculated one, made by putting other elements into a structure from the Materials Project or the Crystallography Open Database and relaxing it with the learned potential PET-OMat"}, "values": {"filled_shells": {"La 5d": {"electrons_per_atom": 2.0, "centre_eV": -2.81, "lower_mark_eV": -7.8, "upper_mark_eV": -0.4}, "La 4f": {"electrons_per_atom": 0.2, "centre_eV": -1.88, "lower_mark_eV": -4.7, "upper_mark_eV": -0.3}, "Ir 5d": {"electrons_per_atom": 8.1, "centre_eV": -2.81, "lower_mark_eV": -5.0, "upper_mark_eV": -1.2}, "Ge 4s": {"electrons_per_atom": 1.3, "centre_eV": -9.29, "lower_mark_eV": -10.5, "upper_mark_eV": -4.4}, "Ge 4p": {"electrons_per_atom": 2.8, "centre_eV": -3.55, "lower_mark_eV": -6.3, "upper_mark_eV": -0.7}}, "states_at_the_fermi_level_per_eV_per_atom": 0.47, "mean_states_per_eV_per_atom_in_ranges_from_the_fermi_level": {"−1.5 to 0 eV": 0.55, "−0.3 to 0 eV": 0.45, "0 to 0.3 eV": 0.56, "0 to 1.5 eV": 0.58}, "shares_at_the_fermi_level_percent": {"Ir 5d": 29, "La 5d": 29, "Ge 4p": 28, "La 4f": 5, "Ge 4s": 2, "the rest": 7}, "states_at_the_fermi_level_per_eV_per_atom_of_its_element": {"La 5d": 0.5, "La 4f": 0.085, "Ir 5d": 0.38, "Ge 4s": 0.029, "Ge 4p": 0.36}}, "ground_state": {"method": "r²SCAN", "program": "our DFT code", "energy_above_hull_meV_per_atom": 0, "magnetic_order": "none"}, "notes_on_the_results": {"notes": ["Within 1.5 eV of the Fermi level the density of states, per eV and atom and averaged over about 0.1 eV, is highest (0.89) at +1.15 eV. It stays above half of that from −0.13 to +1.43 eV. Within 1.5 eV of the Fermi level it is lowest (0.34) at the upper end of that range."]}, "run_times": {"this_property": ["Our DFT code, r²SCAN single point with density of states (11 atoms, 9×9×9 k-mesh, 16×16×16 k-mesh for the density of states): 68 s on 16 vCPUs (AMD EPYC)."]}}